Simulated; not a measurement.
{"formula": "CrNiRu", "space_group": "P2_1/m", "property": "orbital make-up of the electronic states", "method": {"name": "r²SCAN, with Löwdin's projections of the states", "program": "our DFT code", "known_error": "In our tests on 61 crystals, our DFT code and VASP agreed within 0.05 eV on a centre and 1 point on a share nine times in ten, but another choice of orbitals often changes a share by 10 to 60% of itself, and typically moves a centre by 0.1 eV, or by 0.3 for an early metal's d and 0.7 for a metal's p."}, "notes": ["Our DFT code projects the states on free atoms' orbitals, made orthogonal by Löwdin's method, and our own script averages over energy, so counts and shares are approximate.", "A shell's centre is the mean energy of the middle 80% of its filled states, over all its element's atoms, and its marks are the means around their 10% and 90% points. Its count includes its share of the bonds, so a formally empty shell has one too.", "Energies are from the Fermi level, and states are counted down to −12 eV, or −17 for Cr 3d. A shell may have gaps between its marks, so its centre is a mean and needn't be a level. Weight in a distant band can pull a mark far out, and the centre too.", "Densities of states are of both spins, and are converged to about 5%, except beside narrow peaks and in dips. Those at the Fermi level are averaged over about 0.1 eV, so beside a steep edge they take in its tail.", "The rest of the states lies in shells that aren't named, such as most elements' outer s, or in no orbital, as between the atoms. Most metals' empty p shells aren't projected on, so their neighbours' counts and shares take in part of that weight.", "The remaining notes are on the crystal's structure and ground state.", "r²SCAN puts the magnetic metals Cr, Fe and Co too low in energy beside many of their compounds, so one that has been made can seem unstable, most of all where that element is among its competing phases.", "r²SCAN can give a metal moments that are too large, or that the real one lacks, and can choose the wrong order."], "values": {"filled_shells": {"Cr 3d": {"electrons_per_atom": 5.0, "centre_eV": -2.24, "lower_mark_eV": -4.6, "upper_mark_eV": -0.5}, "Ni 3d": {"electrons_per_atom": 8.8, "centre_eV": -2.14, "lower_mark_eV": -4.1, "upper_mark_eV": -0.7}, "Ru 4d": {"electrons_per_atom": 7.3, "centre_eV": -3.07, "lower_mark_eV": -5.1, "upper_mark_eV": -0.7}}, "states_at_the_fermi_level_per_eV_per_atom": 0.86, "mean_states_per_eV_per_atom_in_ranges_from_the_fermi_level": {"−1.5 to 0 eV": 1.43, "−0.3 to 0 eV": 1.0, "0 to 0.3 eV": 0.83, "0 to 1.5 eV": 0.91}, "shares_at_the_fermi_level_percent": {"Ru 4d": 31, "Ni 3d": 30, "Cr 3d": 29, "the rest": 10}, "states_at_the_fermi_level_per_eV_per_atom_of_its_element": {"Cr 3d": 0.75, "Ni 3d": 0.78, "Ru 4d": 0.81}}, "structure": {"cell": {"a": 4.477, "b": 4.138, "c": 4.56, "beta": 119.79}, "sites": [["Cr", "2e", 0.003, 0.25, 0.1768], ["Ni", "2e", 0.3505, 0.25, 0.847], ["Ru", "2e", 0.6743, 0.25, 0.489]], "relaxed_in": "r²SCAN", "starting_structure": "a calculated one from the Alexandria database"}, "ground_state": {"method": "r²SCAN", "program": "our DFT code", "energy_above_hull_meV_per_atom": 88, "magnetic_order": "antiferromagnetic"}, "notes_on_the_results": {"notes": ["Within 1.5 eV of the Fermi level the density of states, per eV and atom and averaged over about 0.1 eV, is highest (2.07) at the lower end of that range. Within 1.5 eV of the Fermi level it is lowest (0.69) at +0.75 eV."]}, "run_times": {"this_property": ["Our DFT code, r²SCAN single point with density of states (12 atoms, 360 k-points, 2,160-point k-mesh for the density of states, spin-polarised): 2.7 min on 16 vCPUs (AMD EPYC)."]}}